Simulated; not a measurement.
{"film": "fluorosilicate glass (SiOF) with 7% F", "gas": "H₂O", "method": "Plane-wave PAW DFT in VASP 6.6.1, at Γ, in fixed periodic cells with one neutral molecule or atom of the gas. The learned potential PET-MAD-S 1.6, with D3, proposed the sites and paths, and chose the optimiser's steps. Any structure here was then relaxed on r²SCAN+rVV10's own forces, with a cutoff of 400 eV and VASP's standard PAW datasets for most non-metals. Those settings also gave the vibrations, and leave multiple bonds such as N₂'s about 1% too long. Energies are single points at those structures, with more accurate datasets and a cutoff of 600 eV, in r²SCAN+rVV10, rev-vdW-DF2, PBE0-D3(BJ) and r²SCAN. The last lacks long-range dispersion, and any of them may prefer another site or path than the first's. Spin is assumed to be absent. Energies have no zero-point or thermal term, unless they say so.", "cells": "The film is modelled by 5 periodic cells, with no surface, which were chosen from 12 for a low energy and a wide gap. Each was built from chosen groups, with no dangling bond, by Wooten, Winer and Weaire's bond switching on our own rough springs, at a chosen 2.1 g/cm³, so its chemistry is assumed, and a deposited film has more defects. The learned potential PET-MAD-S 1.6 then relaxed each, with or without a brief anneal, and kept whichever of 50 or more local disturbances lowered it, and r²SCAN+rVV10 relaxed it to zero stress. This case tried 5 of them, with their atoms relaxed again in VASP.", "check_against_measurements": "This case has no verdict of its own. r²SCAN+rVV10's medians, with zero-point energy, were compared with measurements by marks that were set beforehand. For He, Ne, H₂, O₂, Ar and N₂ in plain, melt-quenched amorphous SiO₂ they're 0.07 eV from silica glass's heats of solution on average, and five bind too strongly. That passes the mark of 0.1 eV, but is 64% of their mean size, so it shows little more than that they're small. SiO₂ of ordinary density that was built by bond switching does the same.", "known_errors": "These are in r²SCAN+rVV10, with percentages of the values' mean size. A case's cells scatter by 0.12 eV (33%) on average, as a standard deviation, so a median of five is itself rough. In cells of 22 films, nearly all of light elements, eight k-points, relaxing at the final settings, or single points in a second code (our DFT code) each moved the value by at most 0.006 eV (under 2%) on average, as did eight copies of the cell with one molecule, in the learned potential. A harder search from another seed found a site more than 0.05 eV lower in 1 of 30 cells, by 0.38 eV (57% of that one).", "film_alone": {"atoms_in_a_cell": {"Si": 36, "F": 8, "O": 68}, "density_g_per_cm3": 2.19, "median_gap_at_Γ_eV": {"r²SCAN+rVV10": 6.45, "rev-vdW-DF2": 5.65, "PBE0-D3(BJ)": 8.45, "r²SCAN": 6.57}}, "definitions": "A cell's energy of solution is that of moving one molecule or atom from the vacuum to the lowest site found in that cell, and is negative where it binds. The gas has to stay whole, with no new covalent bond, though it may bind to a metal's ion, and H₂O, NH₃, HF and H₂ to any cation. The potential relaxed it from dozens of starts in each cell, and r²SCAN+rVV10 from the lowest few of those. A real film also has rare sites that cells so small lack, which could hold the first of a gas more tightly. The gas's vibrations are harmonic, with the film held. One whose force constant is negative or under 0.05 eV/Å² is listed as soft, and is raised to that wherever it's used. The film's strain energy is that of its atoms as they stand, with the gas taken away, minus the relaxed film's. Two of the film's atoms count as bonded up to 0.33 Å beyond their covalent radii's sum, but not a metal to a metal, Si or Ge, nor two cations that only share an edge. A bond is listed as broken or made only if their distance also changes by more than 0.5 Å.", "cells_with_a_value": 5, "free_gas_in_r²SCAN+rVV10": {"bonds_Å": [0.964, 0.965], "wavenumbers_per_cm": [1610, 3790, 3910]}, "median_energy_of_solution_eV": {"r²SCAN+rVV10": -0.56, "rev-vdW-DF2": -0.42, "PBE0-D3(BJ)": -0.43, "r²SCAN": -0.37}, "methods_with_dispersion_agree": {"on_the_sign": true, "spread_eV": 0.14, "as_a_percent_of_r²SCAN+rVV10's": 25}, "r²SCAN+rVV10's_median_with_the_gas's_zero-point_energy_eV": -0.47, "by_cell": {"cell 1": {"energy_above_the_free_gas_eV": {"r²SCAN+rVV10": -0.57, "rev-vdW-DF2": -0.54, "PBE0-D3(BJ)": -0.5, "r²SCAN": -0.4}, "r²SCAN+rVV10": {"zero-point_energy_above_the_free_gas's_eV": 0.06, "gas's_wavenumbers_per_cm": ["soft", 80, 90, 210, 300, 330, 1630, 3740, 3830], "gas's_bonds_Å": [0.969, 0.969], "nearest_contacts_Å": "H···F 2.33, H···O 2.36, H···O 2.78, H···O 2.79, H···F 2.96, H···O 3.24", "gas's_Bader_charge": 0.01, "from_its_centre_to_the_untouched_film's_nearest_atom_Å": 3.23, "film's_largest_move_Å": "O 0.07", "film's_strain_energy_eV": 0.03, "film's_bonds_changed": "none", "gas's_atoms_from_its_centre_Å": "O 0.04 0.00 0.05; H -0.58 -0.70 -0.20; H -0.13 0.71 -0.59", "film's_atoms_within_4_Å_of_that_centre": "F -0.93 2.73 -1.42; O 2.27 1.40 -1.80; O -1.44 -2.74 -1.01; O -1.91 -1.95 1.91; O 3.20 -0.76 -0.58; O 2.32 -1.91 1.61; Si 3.30 0.84 -0.67; O 3.04 1.52 0.78; O -3.29 0.23 1.32; F -0.51 0.44 -3.51; O 1.61 0.03 3.25; O -0.13 -3.65 1.11; Si 1.77 -1.55 3.06; Si -0.80 -2.99 2.43; Si 3.35 -2.04 0.39; O 1.48 2.56 2.69"}}, "cell 2": {"energy_above_the_free_gas_eV": {"r²SCAN+rVV10": -0.51, "rev-vdW-DF2": -0.42, "PBE0-D3(BJ)": -0.42, "r²SCAN": -0.33}, "r²SCAN+rVV10": {"zero-point_energy_above_the_free_gas's_eV": 0.08, "gas's_wavenumbers_per_cm": [80, 110, 180, 280, 350, 380, 1620, 3740, 3840], "gas's_bonds_Å": [0.968, 0.968], "nearest_contacts_Å": "H···F 1.93, H···O 2.29, H···O 2.80, O···O 2.90, H···O 2.91, H···F 3.00", "gas's_Bader_charge": 0.0, "from_its_centre_to_the_untouched_film's_nearest_atom_Å": 2.85, "film's_largest_move_Å": "F 0.18", "film's_strain_energy_eV": 0.08, "film's_bonds_changed": "none", "gas's_atoms_from_its_centre_Å": "O -0.05 0.04 0.02; H 0.84 0.36 -0.18; H -0.02 -0.92 -0.13", "film's_atoms_within_4_Å_of_that_centre": "F -0.07 -2.85 -0.14; O 0.04 2.78 0.97; O -2.33 1.83 0.16; F -0.43 -1.06 2.83; Si -1.46 2.37 1.40; O 2.41 2.00 0.06; O 1.15 -1.21 -2.78; O -1.41 1.34 2.65; Si -1.74 -0.19 3.00; O -2.88 -0.67 1.97; Si 1.61 3.11 0.95; O 3.25 -1.21 -1.24; O 1.32 -2.90 2.02; O -1.43 -1.74 -3.19; O -3.54 -1.61 -0.39; Si -0.11 -1.02 -3.78; Si 0.61 -3.82 0.92"}}, "cell 3": {"energy_above_the_free_gas_eV": {"r²SCAN+rVV10": -0.57, "rev-vdW-DF2": -0.43, "PBE0-D3(BJ)": -0.44, "r²SCAN": -0.37}, "r²SCAN+rVV10": {"zero-point_energy_above_the_free_gas's_eV": 0.08, "gas's_wavenumbers_per_cm": [120, 160, 190, 270, 360, 410, 1590, 3730, 3830], "gas's_bonds_Å": [0.968, 0.968], "nearest_contacts_Å": "H···O 2.01, H···O 2.18, H···O 2.82, H···O 2.84, H···O 2.90, H···O 2.92", "gas's_Bader_charge": -0.01, "from_its_centre_to_the_untouched_film's_nearest_atom_Å": 2.63, "film's_largest_move_Å": "O 0.17", "film's_strain_energy_eV": 0.1, "film's_bonds_changed": "none", "gas's_atoms_from_its_centre_Å": "O -0.04 -0.04 0.03; H 0.10 0.15 -0.91; H 0.57 0.54 0.50", "film's_atoms_within_4_Å_of_that_centre": "O 1.22 0.49 2.41; O 1.76 0.55 -2.27; O -2.60 -0.85 -1.18; O -2.77 0.47 1.07; O 0.35 -3.03 0.15; O -2.01 -2.13 1.05; Si -2.94 -0.98 0.39; Si -0.59 -2.78 1.44; O 0.14 -1.88 2.57; O 1.67 -2.03 -1.84; Si 0.16 -0.42 3.25; O 1.63 2.72 -0.93; O -1.11 2.53 1.82; Si -2.11 1.32 2.27; Si 1.82 -2.81 -0.43; O -1.26 0.32 3.21; O 2.73 -2.02 0.66; F -1.12 -1.18 -3.25; Si 2.20 -0.90 -2.84; O 3.38 1.20 1.03; Si 2.55 1.93 -1.99; Si 2.83 0.69 2.44; Si -2.62 -1.11 -2.75"}}, "cell 4": {"energy_above_the_free_gas_eV": {"r²SCAN+rVV10": -0.54, "rev-vdW-DF2": -0.4, "PBE0-D3(BJ)": -0.43, "r²SCAN": -0.35}, "r²SCAN+rVV10": {"zero-point_energy_above_the_free_gas's_eV": 0.1, "gas's_wavenumbers_per_cm": [80, 160, 210, 370, 390, 540, 1610, 3710, 3830], "gas's_bonds_Å": [0.967, 0.97], "nearest_contacts_Å": "H···O 1.91, H···F 2.00, H···O 2.59, H···O 2.62, H···O 2.75, H···Si 2.90", "gas's_Bader_charge": 0.0, "from_its_centre_to_the_untouched_film's_nearest_atom_Å": 2.64, "film's_largest_move_Å": "O 0.18", "film's_strain_energy_eV": 0.09, "film's_bonds_changed": "none", "gas's_atoms_from_its_centre_Å": "O -0.05 -0.04 -0.01; H 0.06 0.83 -0.42; H 0.68 -0.14 0.62", "film's_atoms_within_4_Å_of_that_centre": "O -0.54 -2.60 0.92; O 0.17 2.65 -1.01; O -1.10 0.03 -2.63; F 2.27 0.05 1.82; O -0.50 -2.44 -1.74; Si -1.37 -2.78 -0.44; Si -0.23 -1.31 -2.86; O 0.18 -1.12 2.97; O 1.30 -0.86 -2.92; O -2.72 -1.87 -0.42; F -2.61 1.71 -1.34; Si -0.88 -2.22 2.44; O -2.68 0.94 1.93; O -1.44 3.05 1.05; Si -0.21 3.65 0.24; Si -2.54 0.71 -2.57; O -2.38 -1.65 2.55; O 1.95 2.00 -2.86"}}, "cell 5": {"energy_above_the_free_gas_eV": {"r²SCAN+rVV10": -0.56, "rev-vdW-DF2": -0.39, "PBE0-D3(BJ)": -0.42, "r²SCAN": -0.37}, "r²SCAN+rVV10": {"zero-point_energy_above_the_free_gas's_eV": 0.09, "gas's_wavenumbers_per_cm": [100, 130, 210, 320, 400, 450, 1600, 3750, 3850], "gas's_bonds_Å": [0.967, 0.968], "nearest_contacts_Å": "H···F 2.00, H···F 2.04, H···F 2.20, H···O 2.43, O···O 2.84, H···Si 3.00", "gas's_Bader_charge": 0.01, "from_its_centre_to_the_untouched_film's_nearest_atom_Å": 2.54, "film's_largest_move_Å": "O 0.24", "film's_strain_energy_eV": 0.1, "film's_bonds_changed": "none", "gas's_atoms_from_its_centre_Å": "O 0.01 -0.06 0.03; H -0.81 0.45 -0.08; H 0.71 0.45 -0.40", "film's_atoms_within_4_Å_of_that_centre": "F 1.75 -0.76 -1.90; F 2.54 1.26 -0.01; O -0.67 -0.40 2.77; F -2.68 0.84 -0.66; O -1.29 1.99 1.74; Si -0.38 1.18 2.80; O 0.00 -2.76 1.52; O 1.19 1.55 2.66; O 0.91 -3.04 -0.96; O -0.59 0.57 -3.22; Si 1.20 -2.21 -2.29; O 2.50 -2.10 0.99; Si 1.29 -3.13 0.60; Si -0.04 -1.89 2.89; O -2.47 -1.06 -2.45; Si -1.22 -0.90 -3.46; O -0.12 -2.04 -3.17; Si -3.43 0.06 -1.83"}}}, "run_times": ["r²SCAN+rVV10 relaxation and vibrations of the free gas, in VASP (3 atoms): 507 s on 16 vCPUs (Intel Xeon).", "single points in r²SCAN+rVV10, then rev-vdW-DF2, then r²SCAN, then PBE0-D3(BJ), in VASP, 16 runs (3 to 115 atoms): 158 to 2,598 s each on 16 vCPUs (AMD EPYC, Intel Xeon).", "r²SCAN+rVV10 relaxation of the film alone, in VASP, 9 runs (112 atoms): 262 to 528 s each on 16 vCPUs (AMD EPYC).", "the search for sites and paths with the learned potential PET-MAD-S 1.6, 5 runs (115 atoms): 3,400 to 10,302 s each on 16 vCPUs (AMD EPYC, Intel Xeon).", "r²SCAN+rVV10 relaxation of the gas at a site, in VASP, 20 runs (115 atoms): 179 to 821 s each on 16 vCPUs (AMD EPYC, Intel Xeon).", "r²SCAN+rVV10 search for the saddle at a top, in VASP, 27 runs (115 atoms): 273 to 8,281 s each on 16 vCPUs (AMD EPYC, Intel Xeon).", "r²SCAN+rVV10 relaxations from both sides of the highest top, in VASP, 5 runs (115 atoms): 1,169 to 2,714 s each on 16 vCPUs (AMD EPYC, Intel Xeon).", "single points in r²SCAN+rVV10, in VASP, 10 runs (112 atoms): 220 to 547 s each on 16 vCPUs (AMD EPYC, Intel Xeon).", "r²SCAN+rVV10 vibrations of the gas in the held film, in VASP, 10 runs (115 atoms): 786 to 1,574 s each on 16 vCPUs (AMD EPYC, Intel Xeon)."]}